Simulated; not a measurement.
{"formula": "Ba4Sn3O10", "space_group": "I4/mmm", "property": "effective masses", "method": {"name": "r²SCAN without spin–orbit coupling or phonons, as the bare bands' conductivity masses, averaged over each edge's carriers at 300 K", "program": "The DFT code and BoltzTraP2 26.3.1"}, "notes": ["A carrier's mass is the harmonic mean over directions.", "The distance to the next band is the least at one k-point, among the states within 0.1 eV of the edge.", "Coordinates of k are in the reciprocal axes of the conventional cell.", "The remaining notes are on the crystal's structure and ground state.", "The gap of an oxide of Zn, Cd, In or tetravalent Sn in r²SCAN is often half the real one."], "caution": "Some of these results are doubtful; see the notes after them.", "structure": {"cell": {"a": 4.143, "c": 29.83}, "sites": [["Ba", "4e", 0, 0, 0.2969], ["Ba", "4e", 0, 0, 0.4313], ["Sn", "2a", 0, 0, 0], ["Sn", "4e", 0, 0, 0.1388], ["O", "4c", 0, 0.5, 0], ["O", "4e", 0, 0, 0.0692], ["O", "4e", 0, 0, 0.2078], ["O", "8g", 0, 0.5, 0.1379]], "relaxed_in": "r²SCAN", "starting_structure": "a calculated one from the Alexandria database"}, "values": {"electron_mass_mₑ": 0.36, "electron_masses_by_direction_mₑ": {"in the ab plane": 0.28, "along c": 0.74}, "electron_density_of_states_mass_mₑ": 0.37, "effective_density_of_conduction_states_at_300_K_per_cm3": 5.6e+18, "conduction_bottom_at": "Γ", "distance_to_the_next_conduction_band_eV": 1.27, "hole_mass_mₑ": 4.2, "hole_masses_by_direction_mₑ": {"in the ab plane": 4.2, "along c": 4.2}, "hole_density_of_states_mass_mₑ": 8.1, "effective_density_of_valence_states_at_300_K_per_cm3": 5.8e+20, "valence_top_at": "zone-boundary point k = (0.5, 0.5, 0)", "distance_to_the_next_valence_band_eV": 0.0}, "ground_state": {"method": "r²SCAN", "program": "dft", "energy_above_hull_meV_per_atom": 0, "magnetic_order": "none"}, "notes_on_the_results": {"on_the_method": {"known_error": "We have no test on bands as narrow as its holes', whose masses depend strongly on the functional, and whose real carriers often hop as small polarons, while in our tests the electrons' masses of 12 semiconductors were 8% off HSE06's."}}, "run_times": {"this_property": ["r²SCAN single point with band energies (17 atoms, 49 k-points, bands at 30 k-points): 9 s on 4 vCPUs (AMD EPYC).", "r²SCAN single point with band energies, 5 runs (17 atoms, 49 k-points): from 7 s (bands at 106 k-points) to 32 s (bands at 320 k-points) on 16 vCPUs, summing to 92 s.", "BoltzTraP2, band interpolation and Boltzmann transport (17 atoms, 10 bands, 433 irreducible k-points): 14 s on 4 vCPUs (AMD EPYC).", "Together these used 26 vCPU-minutes."]}}